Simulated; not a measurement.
{"formula": "CuAlCr4Te8", "space_group": "F-43m", "property": "band gap", "method": {"name": "HSE06, without phonons or spin–orbit coupling", "program": "dft", "known_error": "In our tests on 44 magnetic insulators of 3d metals, HSE06 missed the measured gap, mostly an edge of absorption, by 0.7 eV on average, and was usually too wide."}, "notes": ["Whether the gap is direct is judged in the zone of the magnetic cell, which is twice as large as the crystal's primitive cell and folds its bands.", "Spin–orbit coupling, which is left out, may narrow this gap.", "In our tests on 257 tellurides, it took 0.2 eV off the gap in the median, and up to 0.6.", "HSE06 can open a false gap in a magnetic chalcogenide, pnictide or intermetallic compound of V, Cr, Fe, Co or Ni that is really a metal, or make a real gap far too wide: in one of our tests three times the measured one.", "HSE06 with spin–orbit coupling isn't set up here for magnets.", "The remaining notes are on the crystal's structure and ground state.", "The ground state's band edges weren't searched for again with spin–orbit coupling, so its gap with that may be too wide. The ground state's two gaps alone don't show whether spin–orbit coupling has inverted the bands.", "r²SCAN+rVV10 can choose the wrong magnetic order, or give one to a crystal that really has none."], "caution": "The crystal's structure or ground state is in some doubt; see the notes after the results.", "values": {"band_gap_eV": 0.72, "gap_type": "indirect", "least_direct_gap_eV": 0.85, "band_gap_with_spin_orbit_eV": null}, "structure": {"cell": {"a": 11.305}, "sites": [["Cu", "4a", 0, 0, 0], ["Al", "4c", 0.25, 0.25, 0.25], ["Cr", "16e", 0.6285, 0.6285, 0.6285], ["Te", "16e", 0.384, 0.384, 0.384], ["Te", "16e", 0.8679, 0.8679, 0.8679]], "relaxed_in": "r²SCAN+rVV10", "starting_structure": "a calculated one, made by putting other elements into a structure from the Materials Project or the Crystallography Open Database and relaxing it with the learned potential PET-OMat"}, "ground_state": {"method": "r²SCAN+rVV10", "program": "dft", "energy_above_hull_meV_per_atom": 0, "band_gap_eV": 0.39, "band_gap_with_spin_orbit_eV": 0.12, "magnetic_order": "antiferromagnetic", "kind_of_order_is_decided_in_this_method": false}, "notes_on_the_results": {"notes": ["The remaining notes are on the crystal's structure and ground state.", "The magnetic order is undecided, since the lowest states are too close to rank with confidence.", "The gap depends on the order: in r²SCAN+rVV10 and on the same k-points, another state, with a net moment of 12.0 μB per formula unit, has no gap."]}, "run_times": {"this_property": ["HSE06 single point with band energies (28 atoms, 18 k-points, bands at 4 k-points, spin-polarised): 1.9 min on 32 vCPUs (AMD EPYC).", "PBEsol+U single point, 6 runs (28 atoms, 4 k-points, spin-polarised): 14 to 32 s each on 4 vCPUs, summing to 2.2 min.", "PBEsol+U search for the lowest filling of the orbitals (28 atoms, 4 k-points, spin-polarised, light settings): 10 s on one H100 GPU.", "HSE06 single point with band energies (28 atoms, 18 k-points, bands at 4 k-points, spin-polarised): 13 min on 32 vCPUs (Intel Xeon).", "Together these used 7.9 vCPU-hours and 10 s of an H100."]}}